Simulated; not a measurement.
{"formula": "BiSiSe3", "space_group": "R-3", "property": "quasiparticle band gap", "method": {"name": "G₀W₀ from r²SCAN, without phonons or spin–orbit coupling, but for the values that name the coupling", "program": "dft", "known_error": "In our tests on nine simple compounds of Tl, Pb or Bi, G₀W₀ from r²SCAN was 0.3 eV too wide on average with spin–orbit coupling."}, "notes": ["Those differ slightly, which adds to the error of any difference between the runs, and can by itself fail a check.", "For the gap with spin–orbit coupling, each band edge is moved as the coupling moves it in r²SCAN.", "The DFT code gives the quasiparticle levels, and our own scripts extrapolate them in plane waves and k-points and interpolate them onto a denser mesh of k-points.", "Coordinates of k are in the reciprocal axes of the conventional cell.", "The remaining notes are on the crystal's structure and ground state.", "The ground state's two gaps alone don't show whether spin–orbit coupling has inverted the bands."], "structure": {"cell": {"a": 6.797, "c": 20.546}, "sites": [["Bi", "6c", 0, 0, 0.1671], ["Si", "6c", 0, 0, 0.4442], ["Se", "18f", 0.0018, 0.3207, 0.5908]], "relaxed_in": "r²SCAN+rVV10", "starting_structure": "a guess, made by putting other elements into another crystal's structure, and relaxing or resizing it with learned potentials"}, "values": {"band_gap_eV": 1.6, "gap_type": "direct", "valence_top_at": "zone-boundary point k = (0, 0, 1.5)", "conduction_bottom_at": "zone-boundary point k = (0, 0, 1.5)", "least_direct_gap_eV": 1.6, "numerical_error_eV": 0.08, "quasiparticle_weight_at_valence_top": 0.76, "quasiparticle_weight_at_conduction_bottom": 0.78, "gap_between_the_same_states_in_r²SCAN_eV": 1.06, "gap_between_the_same_states_with_bare_exchange_eV": 5.8, "band_gap_with_spin_orbit_eV": 1.07, "least_direct_gap_with_spin_orbit_eV": 1.07}, "ground_state": {"method": "r²SCAN+rVV10", "program": "dft", "energy_above_hull_meV_per_atom": 0, "band_gap_eV": 1.04, "band_gap_with_spin_orbit_eV": 0.52, "magnetic_order": "none"}, "notes_on_the_results": {"notes": ["G₀W₀ starts from r²SCAN without rVV10, whose gap on this structure is 1.06 eV.", "On 25 k-points, with the screening and the empty bands cut off at 100 eV, G₀W₀'s gap is an unconverged 1.46 eV. Extrapolating the mesh, from 8 and 25 points, changes that by +0.04 eV. Extrapolating the basis, by runs with harder PAW files and cutoffs of up to 260 eV on a coarser mesh, and by a remainder that is fitted to higher cutoffs in small cells, changes it by +0.10 eV. The numerical error is about ±0.08 eV, mostly from the basis.", "With the coupling, r²SCAN's least direct gap is 0.53 eV. Its bands are taken not to be inverted, since the states on the gap's two sides don't exchange their weights on the elements."]}, "run_times": {"this_property": ["G₀W₀@r²SCAN quasiparticle energies with their ground state, 2 runs (10 atoms, 689 bands, 100 eV screening cutoff): 14 s (4 k-points) and 22 s (2×2×2 k-mesh) on 4 vCPUs (AMD EPYC).", "G₀W₀@r²SCAN quasiparticle energies with their ground state (10 atoms, 25 k-points, 689 bands, 100 eV screening cutoff): 15 s on 16 vCPUs (AMD EPYC).", "G₀W₀@r²SCAN quasiparticle energies with their ground state, 2 runs (10 atoms, 4 k-points): 88 s (744 bands, 105 eV screening cutoff) and 4.5 min (1,394 bands, 165 eV screening cutoff) on 4 vCPUs (AMD EPYC).", "G₀W₀@r²SCAN quasiparticle energies with their ground state (10 atoms, 4 k-points, 2,683 bands, 260 eV screening cutoff): 5.2 min on 16 vCPUs (AMD EPYC).", "r²SCAN single point, 2 runs (10 atoms): 10 s (50 k-points) and 22 s (196 k-points) on 4 vCPUs (Intel Xeon).", "r²SCAN single point with band energies, 3 runs (10 atoms, 50 k-points): from 9 s (bands at 3 k-points) to 19 s (bands at 36 k-points) on 4 vCPUs, summing to 38 s.", "r²SCAN+SOC single point with band energies, 2 runs (10 atoms, 50 k-points): 10 s (bands at 8 k-points) and 14 s (with a search for the band edges over many further k-points) on 16 vCPUs (AMD EPYC).", "Together these used 2.1 vCPU-hours."]}}